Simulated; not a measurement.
{"material": "amorphous SiO₂/largely crystalline HfO₂ with an oxide layer of 75% Gd and 25% Dy", "family": "dipole layers between amorphous silica and largely crystalline hafnia", "design": {"dopant": "Dy", "codopant": "Gd", "share": 75}, "added_cations_1e14_per_cm2": {"Dy": 1.81, "Gd": 5.44}, "method": "Learned potentials made this structure. NEP89 quenched the two films, and PET-MAD relaxed them, and then, with every mass set to 25 u, melted the middle of the stack at 5000 K, held it at 3200 K for 4.5 ps, cooled it to 1400 K in 9 ps and then to 100 K, and relaxed it. r²SCAN in VASP at 420 eV (PAW, Γ point, dipole correction) then relaxed it for up to 12 steps, towards 0.12 eV/Å. Atoms tagged 0 stayed where the potentials put them, and those tagged 2 moved as one body. A threshold shift is the vacuum step of a blank, which is the same stack with a layer of HfO₂, less this stack's. The learned potential is poor for open 4f shells, so it melted Y in place of Dy, and only the DFT relaxation tells the two apart. There Dy is trivalent, with its 4f electrons held in the core, so their levels are left out of the gap. The learned potential is poor for open 4f shells, so it melted Y in place of Gd, and only the DFT relaxation tells the two apart. There Gd is trivalent, with its 4f electrons held in the core, so their levels are left out of the gap. Our DFT code has no PAW file of Eu, Gd or Yb with 4f in the core, so VASP calculated these cells. The undoped ones are our DFT code's.", "check_against_measurements": "This method missed its check: for six elements, differences between mean shifts were 0.32 V off, where 0.25 was allowed and predicting no change gives 0.44. That supports a large change's direction, and not its size. The other quantities are unchecked. Measured with Dy alone, in other stacks: about −0.25 V from a 1 nm cap, of which an unknown share reached the interface (Van Elshocht et al., Journal of Vacuum Science and Technology B 27, 209, 2009). Measured with Gd alone, in other stacks: about −0.35 V from a cap of unknown dose, though +0.11 V without the gate's silicon overlayer (Caraveo-Frescas et al., Applied Physics Letters, 2012).", "limits": "There is no silicon channel, gate metal or fixed charge, and the layer was put at the interface by hand. The potentials have no explicit long-range electrostatics. PET-MAD's energies favour large dipoles more than r²SCAN's do, so it probably exaggerates differences between layers. The slab's free faces can set its gap. The melt's height is fixed by an assumed volume for each oxide, which the added thickness mostly repeats.", "note": "This is one small glass. Its step scatters from glass to glass by 0.6 to 1.2 V, depending on the layer, so only the mean of many is a prediction. A state's shares are of its weight inside VASP's PAW spheres, and another division would give other shares.", "caution": "Some of these results are doubtful; see the notes after them.", "zero_of_the_shifts": "The blank only adds HfO₂ to HfO₂, which should shift nothing, yet its vacuum step lies 0.26 ± 0.05 V from that of the stack with no layer, for an unknown cause. So the zero of these shifts is unsure by about that much, and those from the blank were mostly more negative than the measured ones.", "threshold_shift_of_all_cells_V": {"mean": -0.475, "standard_error": 0.069, "cells": 128, "mean_from_the_stack_with_no_layer": -0.21}, "r2SCAN": {"vacuum_step_hafnia_less_silica_eV": -0.337, "slab_gap_eV": 4.196, "highest_filled_state_shares": {"Si": 0.0, "O": 0.95, "Hf": 0.05, "Dy": 0.0, "Gd": 0.0}, "lowest_empty_state_shares": {"Si": 0.01, "O": 0.17, "Hf": 0.52, "Dy": 0.01, "Gd": 0.29}, "threshold_shift_V": -1.58, "largest_force_left_eV_per_angstrom": 0.263, "dopants": {"Dy": {"effective_coordination_number": 4.59, "oxygen_bond_angstrom": 2.214, "share_of_its_oxygens_on_Si": 0.5, "share_of_its_oxygens_on_Hf": 0.4}, "Gd": {"effective_coordination_number": 5.0, "oxygen_bond_angstrom": 2.293, "share_of_its_oxygens_on_Si": 0.33, "share_of_its_oxygens_on_Hf": 0.62}}, "Si_O_Si_bridges": 44, "oxygens_on_one_Si": 8, "O_O_bonds": 0}, "structure_from_the_learned_potentials": {"cell_angstrom": [10.5, 10.5, 29.0], "elements": "Si Si O O Si O Si O O O O O Si O O O Si O O O O Si O O Si O O O O O Si O O O O O O Si O O Si O O O Si O O O O O O Si O Si O O O Si O Si Si O Si Si Si Si Si O Si O Si O O O O Hf O Hf O O Hf O O Hf Hf Hf O Hf Hf O Hf O O O O O O O O Hf Hf O O O Hf Hf O Hf O O O O O Hf O O Hf Hf O O O Hf O O O O O Hf O O O Hf Hf O O O O Hf Hf Hf O O O O O Dy Gd Gd Gd O O O O Gd O O Dy O O O Gd O Gd O", "tags": "11101100101010010100111100111001100011101110011100100000011110100000011022212222111112112111122221212221221222112112221111211121112221221121212111111111111111111111", "positions_angstrom": [[9.222, 8.761, 11.057], [9.927, 4.566, 11.292], [9.296, 7.569, 9.95], [8.092, 8.083, 7.622], [0.212, 2.884, 8.968], [9.174, 8.243, 12.576], [3.524, 4.917, 7.648], [3.116, 3.634, 6.703], [2.859, 9.818, 10.598], [4.098, 6.416, 5.156], [4.183, 2.824, 11.209], [0.769, 2.7, 5.727], [1.705, 8.709, 10.97], [2.774, 8.664, 6.126], [2.64, 6.227, 7.289], [7.362, 1.501, 9.801], [5.498, 5.743, 5.788], [0.218, 4.302, 9.864], [1.29, 6.825, 5.2], [4.812, 10.078, 5.72], [4.819, 8.195, 9.752], [2.583, 6.533, 11.665], [8.331, 4.444, 10.965], [5.321, 0.046, 10.386], [6.309, 0.128, 5.914], [5.06, 5.32, 7.295], [5.8, 8.211, 12.47], [1.981, 5.233, 12.276], [3.527, 4.41, 9.178], [6.863, 2.955, 7.357], [2.055, 2.389, 6.683], [5.031, 2.153, 8.792], [1.994, 7.25, 10.263], [10.346, 6.828, 7.541], [1.585, 2.335, 8.241], [8.13, 5.674, 8.635], [2.092, 8.022, 12.456], [6.864, 0.403, 10.941], [6.509, 0.803, 12.483], [6.619, 6.899, 5.732], [10.42, 1.645, 11.701], [10.334, 1.764, 10.071], [6.701, 6.538, 10.762], [3.594, 10.123, 8.155], [2.75, 7.057, 5.895], [6.051, 4.242, 9.825], [4.218, 6.44, 11.604], [0.17, 7.152, 14.553], [6.418, 1.572, 5.155], [9.166, 7.465, 5.3], [7.907, 9.652, 10.743], [3.431, 10.082, 6.549], [10.021, 4.987, 5.79], [7.791, 7.989, 6.015], [2.642, 0.963, 6.185], [6.151, 4.342, 5.181], [6.517, 0.387, 7.499], [5.399, 7.461, 11.087], [0.249, 9.385, 10.86], [4.19, 9.694, 9.604], [4.658, 3.38, 9.809], [9.66, 3.036, 7.71], [7.287, 5.217, 9.974], [9.029, 7.041, 8.462], [10.364, 6.546, 5.93], [6.956, 3.012, 5.724], [6.589, 1.735, 8.385], [8.534, 3.008, 5.328], [9.867, 3.431, 6.135], [1.281, 1.078, 12.28], [9.477, 6.901, 13.483], [7.341, 9.453, 5.462], [6.006, 7.381, 23.839], [8.398, 9.13, 21.832], [3.198, 0.38, 23.786], [2.853, 5.578, 19.707], [5.677, 2.131, 22.028], [9.815, 0.377, 22.317], [6.005, 0.381, 23.839], [3.149, 9.132, 21.83], [4.839, 3.294, 14.731], [0.309, 10.088, 15.537], [1.883, 5.134, 16.027], [3.493, 2.097, 19.696], [9.102, 3.352, 16.797], [7.15, 9.13, 23.416], [9.768, 3.66, 14.952], [6.343, 1.142, 17.189], [4.564, 7.381, 22.312], [9.72, 3.844, 20.156], [8.738, 9.261, 19.581], [9.465, 5.202, 17.637], [1.985, 3.598, 19.614], [5.677, 5.63, 22.027], [3.148, 2.132, 21.83], [0.756, 0.377, 23.842], [3.148, 5.634, 21.83], [3.064, 2.684, 14.035], [8.446, 3.882, 23.791], [5.641, 4.219, 18.362], [1.901, 5.628, 23.417], [6.005, 3.882, 23.841], [0.426, 9.129, 22.029], [7.468, 9.626, 15.652], [7.151, 5.63, 23.417], [1.901, 2.128, 23.417], [5.122, 4.292, 16.404], [7.15, 2.13, 23.418], [0.756, 3.879, 23.845], [3.196, 3.88, 23.785], [7.024, 5.561, 18.908], [9.83, 0.391, 20.174], [8.398, 2.132, 21.833], [9.186, 10.435, 16.489], [9.236, 8.589, 17.639], [3.198, 7.381, 23.788], [9.814, 7.378, 22.317], [4.565, 3.882, 22.313], [6.441, 3.874, 13.712], [8.111, 6.449, 14.185], [4.1, 5.677, 18.118], [8.863, 5.57, 19.595], [0.426, 5.629, 22.03], [4.537, 3.953, 20.121], [9.492, 7.407, 20.138], [4.587, 0.399, 20.235], [0.425, 2.129, 22.032], [3.714, 6.094, 16.131], [7.244, 3.051, 17.656], [4.877, 2.173, 18.18], [0.758, 7.378, 23.842], [1.902, 9.127, 23.416], [9.814, 3.878, 22.318], [4.206, 7.371, 20.16], [8.447, 7.381, 23.792], [8.447, 0.379, 23.79], [1.944, 1.022, 19.245], [0.355, 2.114, 19.568], [4.565, 0.382, 22.314], [5.027, 9.08, 19.588], [5.676, 9.131, 22.026], [6.895, 8.463, 19.418], [8.398, 5.633, 21.832], [5.488, 7.248, 15.595], [9.107, 1.053, 12.367], [8.215, 2.517, 13.682], [1.84, 9.0, 14.544], [6.886, 8.116, 17.07], [1.441, 4.2, 14.108], [3.686, 10.086, 13.833], [5.336, 9.687, 17.675], [9.991, 5.817, 12.315], [2.522, 7.727, 16.135], [5.792, 9.87, 14.07], [8.245, 1.636, 15.763], [1.388, 6.44, 18.856], [3.359, 1.225, 12.363], [10.175, 1.966, 17.683], [10.309, 3.275, 12.255], [7.888, 0.213, 18.195], [6.045, 6.163, 13.708], [5.576, 1.434, 15.322], [0.552, 6.726, 16.89], [4.062, 5.26, 14.314]]}, "structure_after_r2SCAN": {"cell_angstrom": [10.5, 10.5, 29.0], "elements": "Si Si O O Si O Si O O O O O Si O O O Si O O O O Si O O Si O O O O O Si O O O O O O Si O O Si O O O Si O O O O O O Si O Si O O O Si O Si Si O Si Si Si Si Si O Si O Si O O O O Hf O Hf O O Hf O O Hf Hf Hf O Hf Hf O Hf O O O O O O O O Hf Hf O O O Hf Hf O Hf O O O O O Hf O O Hf Hf O O O Hf O O O O O Hf O O O Hf Hf O O O O Hf Hf Hf O O O O O Dy Gd Gd Gd O O O O Gd O O Dy O O O Gd O Gd O", "tags": "11101100101010010100111100111001100011101110011100100000011110100000011022212222111112112111122221212221221222112112221111211121112221221121212111111111111111111111", "positions_angstrom": [[9.254, 8.733, 11.038], [9.981, 4.516, 11.296], [9.333, 7.528, 9.947], [8.092, 8.083, 7.622], [0.211, 2.869, 8.953], [9.129, 8.159, 12.53], [3.524, 4.917, 7.648], [3.116, 3.634, 6.703], [2.92, 9.676, 10.538], [4.098, 6.416, 5.156], [4.363, 2.887, 11.258], [0.769, 2.7, 5.727], [1.73, 8.6, 10.859], [2.774, 8.664, 6.126], [2.64, 6.227, 7.289], [7.382, 1.472, 9.775], [5.498, 5.743, 5.788], [0.247, 4.271, 9.845], [1.29, 6.825, 5.2], [4.812, 10.078, 5.72], [4.93, 8.141, 9.576], [2.567, 6.398, 11.443], [8.391, 4.395, 10.919], [5.335, 0.001, 10.35], [6.309, 0.128, 5.914], [5.06, 5.32, 7.295], [5.778, 8.149, 12.297], [1.925, 5.083, 11.998], [3.545, 4.392, 9.176], [6.863, 2.955, 7.357], [2.055, 2.389, 6.683], [5.022, 2.129, 8.786], [1.949, 7.17, 10.08], [10.346, 6.828, 7.541], [1.585, 2.335, 8.241], [8.13, 5.674, 8.635], [2.142, 7.857, 12.3], [6.902, 0.33, 10.869], [6.624, 0.714, 12.41], [6.619, 6.899, 5.732], [10.52, 1.557, 11.594], [10.308, 1.698, 9.982], [6.724, 6.427, 10.791], [3.594, 10.123, 8.155], [2.75, 7.057, 5.895], [6.111, 4.197, 9.714], [4.19, 6.348, 11.333], [0.325, 7.241, 14.43], [6.418, 1.572, 5.155], [9.166, 7.465, 5.3], [7.948, 9.597, 10.639], [3.431, 10.082, 6.549], [10.021, 4.987, 5.79], [7.791, 7.989, 6.015], [2.642, 0.963, 6.185], [6.151, 4.342, 5.181], [6.517, 0.387, 7.499], [5.394, 7.373, 10.941], [0.295, 9.326, 10.845], [4.241, 9.619, 9.545], [4.703, 3.381, 9.798], [9.66, 3.036, 7.71], [7.341, 5.15, 9.952], [9.029, 7.041, 8.462], [10.364, 6.546, 5.93], [6.956, 3.012, 5.724], [6.589, 1.735, 8.385], [8.534, 3.008, 5.328], [9.867, 3.431, 6.135], [1.472, 1.134, 12.058], [9.56, 6.896, 13.506], [7.341, 9.453, 5.462], [6.33, 7.299, 23.405], [8.722, 9.048, 21.398], [3.522, 0.298, 23.353], [3.166, 5.477, 19.339], [6.001, 2.049, 21.594], [10.139, 0.295, 21.884], [6.329, 0.299, 23.406], [3.472, 9.05, 21.396], [5.082, 3.224, 14.443], [0.559, 10.274, 15.214], [2.13, 5.08, 15.728], [3.806, 2.017, 19.268], [9.34, 3.279, 16.586], [7.473, 9.048, 22.983], [9.916, 3.53, 14.737], [6.642, 1.057, 16.902], [4.888, 7.299, 21.879], [10.027, 3.771, 19.742], [9.021, 9.192, 19.225], [9.732, 5.146, 17.326], [2.317, 3.525, 19.227], [6.001, 5.548, 21.593], [3.472, 2.05, 21.396], [1.08, 0.296, 23.409], [3.472, 5.552, 21.397], [3.284, 2.542, 13.905], [8.77, 3.8, 23.358], [5.926, 4.179, 17.968], [2.225, 5.546, 22.984], [6.329, 3.8, 23.407], [0.75, 9.047, 21.596], [7.792, 9.543, 15.405], [7.474, 5.548, 22.984], [2.225, 2.046, 22.984], [5.556, 4.36, 15.984], [7.474, 2.048, 22.984], [1.08, 3.797, 23.412], [3.52, 3.799, 23.352], [7.29, 5.574, 18.437], [10.18, 0.297, 19.778], [8.722, 2.05, 21.399], [9.469, 10.382, 16.251], [9.604, 8.548, 17.303], [3.522, 7.299, 23.355], [10.137, 7.296, 21.884], [4.888, 3.8, 21.88], [6.662, 3.764, 13.385], [8.259, 6.524, 14.408], [4.338, 5.557, 17.71], [9.09, 5.491, 19.252], [0.75, 5.547, 21.597], [4.874, 3.867, 19.725], [9.762, 7.304, 19.718], [4.921, 0.329, 19.794], [0.749, 2.047, 21.599], [3.937, 6.04, 15.779], [7.517, 2.977, 17.456], [5.112, 2.16, 17.716], [1.081, 7.296, 23.408], [2.226, 9.045, 22.983], [10.137, 3.796, 21.885], [4.551, 7.28, 19.731], [8.771, 7.299, 23.358], [8.771, 0.297, 23.356], [2.263, 0.962, 18.811], [0.686, 2.032, 19.223], [4.889, 0.3, 21.881], [5.333, 8.998, 19.149], [6.0, 9.05, 21.593], [7.197, 8.389, 18.994], [8.722, 5.551, 21.399], [5.643, 7.292, 15.206], [9.304, 0.827, 12.306], [8.285, 2.275, 13.555], [2.017, 8.991, 14.372], [7.279, 7.835, 16.664], [1.6, 3.984, 13.916], [3.822, 10.042, 13.655], [5.658, 9.613, 17.247], [9.957, 5.726, 12.383], [2.782, 7.666, 15.899], [5.897, 9.665, 14.024], [8.431, 1.553, 15.625], [1.696, 6.407, 18.636], [3.539, 1.142, 12.208], [10.455, 1.888, 17.377], [10.312, 3.159, 12.163], [8.173, 0.156, 17.949], [6.31, 6.035, 13.428], [5.888, 1.405, 15.028], [0.8, 6.714, 16.713], [4.287, 5.167, 13.978]]}, "notes_on_the_results": {"known_limit": "Where our DFT code holds a lanthanide's 4f shell in the core, it uses pslibrary's PAW files with an added f projector. That projector was set by agreement with VASP, so a repeat in VASP isn't wholly independent. "}, "run_times": ["melt and quench of 2 cells with the learned potential PET-MAD, 64 runs (164 atoms): 1,963 to 4,196 s each on 4 vCPUs (AMD EPYC, Intel Xeon).", "r²SCAN relaxation in VASP, 128 runs (164 atoms): 984 to 3,728 s each on 16 vCPUs (AMD EPYC, Intel Xeon).", "HSE06 single point in VASP, 4 runs (164 atoms): 1,331 to 1,927 s each on 16 vCPUs (AMD EPYC, Intel Xeon)."]}